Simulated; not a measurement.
{"fragment": "H2", "formula": "H2", "covered_by": "tmm*, 3 in the cell, or 2.9 a nm²", "abbreviations": {"tmm": "trimethylenemethane, C4H6"}, "face": "Ru(0001)", "about": "Part of a network of reactions for the thermal atomic layer deposition of Ru on itself. The slab was cut from the crystal at rev-vdW-DF2's lattice (a = 2.711, c = 4.276 Å), and is 6.4 Å thick, with its lowest 50% of atoms held. In rev-vdW-DF2's tests of this slab with Cl, CO and an adatom, a finer k-mesh than the energies' moved an energy of adsorption by up to 0.01 eV (0.5%), a wider cell (where the site was the same) by 0.01 eV (0.6%), and more held layers by 0.07 eV (3.3%), where the percentages are of those energies' mean size.", "method": "Plane-wave PAW DFT in our DFT code. rev-vdW-DF2 made the structures and vibrations, from starts that learned potentials proposed, and r²SCAN+rVV10, optB88-vdW and RPBE are single points on those structures. optB88-vdW is close kin to rev-vdW-DF2, so their agreement shows little. RPBE has no dispersion, so it binds large fragments too weakly, to the slab and to each other. A star marks what is adsorbed. Energies are electronic, with no zero-point energy unless they say so. PET-MAD ran with D3 dispersion. The slab is Ru64, with its lowest 32 atoms held, in a cell of 1.02 nm² by 25 Å, with a dipole correction. Its k-mesh is 2×2 shifted for structures and 3×3 shifted for energies, which are extrapolated from a Gaussian smearing of 0.2 eV. Each energy had a search for lower electronic states. rev-vdW-DF2's also tested for a magnet, and the other methods have spin only where it found one. In a bond or a structure the slab's atoms are marked (s) and the layer's (l), and z is from the slab's highest atom under the layer alone. Atoms count as bonded within 1.22 times the sum of their covalent radii plus 0.1 Å, and hollows of different stacking aren't told apart. Wavenumbers are with the slab held still, so by the reduced mass the stretch of a bond to one of its atoms is too low, by up to about half where that atom is much the lighter. The layer is held still too, so the stretch of a heavy atom's bond to one of its light atoms can be several times too low. The layer's copies are spectators, and whatever the equation names is added to them. Every structure has that same count, which stay whole on the slab but are arranged anew, and its energy is taken against the layer alone, as its own search arranged it, which needn't be the lowest way. What is added can squeeze the spectators into the rest of a small cell, which can cost more than on a wide face at this coverage. Only a metal atom that is added, bare or in a complex, may bond to spectators, and not if one of its ligands is their like. Any other bond to one counts as another species, and so as another step. Whether such a layer would form, or last at a process's temperature, isn't tested here.", "the_layer_alone_in_rev-vdW-DF2": {"copies_by_their_bonds": {"C to 1 Ru (×3)": 2, "C to 1 Ru (×4)": 1}}, "known_errors": ["Against 9 binding energies of H, O and small molecules on Ru, Rh and Ir, derived from measurements, the mean absolute error was 0.33 eV (29% of the mean size) in rev-vdW-DF2, 0.49 (43%) in r²SCAN+rVV10, 0.33 (29%) in optB88-vdW and 0.29 (25%) in RPBE. In rev-vdW-DF2, all of them were too strong. RPBE's error is mostly that of NH₃ and two alkanes, which it binds too weakly or not at all. In rev-vdW-DF2, 7 differences between them of over 0.2 eV (0.61 on average) were 25% off, and 100% had the right sign. So rev-vdW-DF2 missed our pass mark (0.2 eV and 25%, with differences under 50% off and 85% right in sign). Trends between faces are barely tested. No measured case had a halogen, a precursor or a large ligand, or was on Mo or a compound.", "That check is of clean faces. Among spectators only two values were checked, water's binding among O on Ru and CO's barrier to burning among O on Rh (with 0.44 of a layer, against the measured 0.5), and the mean absolute error was 0.18 eV (20% of the mean size) in rev-vdW-DF2, 0.33 (37%) in r²SCAN+rVV10, 0.18 (21%) in optB88-vdW and 0.27 (30%) in RPBE. These are too few for a pass.", "A lower arrangement may exist. A fragment that is no step's reactant has seldom had such a start.", "Of 161 random states and tops on covered faces, a search twice as long from another seed found one lower by over 0.1 eV for 29 (18%), by 1.12 eV at most, and only a higher one for 25. It found one for 1 of the 2 that had none.", "In 14 random cases with no spin in the narrower cells, VASP's r²SCAN+rVV10 gave the saddles' heights over their two ends within 0.008 eV of this program's on average (1.0% of their mean size), and 0.04 eV at worst."], "search": "The learned potential PET-MAD relaxed 56 starts, and then 32 changes to the lowest. The starts brought the free molecule down onto the layer or into a hole in it, or took its poses from the clean face, so a lower form may lie behind a barrier. Another learned potential relaxed the lowest again. DFT relaxed 6 of the proposed structures.", "reaction": "H2(g) → H2*", "its_energy_eV": {"covered": {"rev-vdW-DF2": -0.28, "r²SCAN+rVV10": -0.43, "optB88-vdW": -0.2, "RPBE": 0.09, "range": "0.52 eV, 208% of their mean size (0.23 eV without RPBE)", "signs": "differ, but only by RPBE's"}, "clean": {"rev-vdW-DF2": -0.52, "r²SCAN+rVV10": -0.69, "optB88-vdW": -0.44, "RPBE": -0.28}}, "rise_from_the_clean_face_eV": {"rev-vdW-DF2": 0.25, "r²SCAN+rVV10": 0.26, "optB88-vdW": 0.24, "RPBE": 0.37, "range": "0.13 eV, 46% of their mean size (0.02 eV without RPBE)", "signs": "agree"}, "entrance": {"about": "A rough estimate of what it costs to get through the layer. PET-MAD pressed the molecule through the layer onto the slab and lifted it off in several ways, and DFT relaxed only the highest point of the lowest one or two, with the height of its centre held and springs that keep its bonds from stretching far, which can raise it. A point whose layer then moved by over 0.8 Å is passed over, so the easiest way in may be lower. It lay 3.0 Å from the slab. That is no saddle, it includes any rearranging of the layer, and the factor has no entropy.", "above_the_free_molecule_eV": {"rev-vdW-DF2": 0.16, "r²SCAN+rVV10": 0.14, "optB88-vdW": 0.14, "RPBE": 0.38, "range": "0.24 eV, 117% of their mean size (0.02 eV without RPBE)", "signs": "agree"}, "°C": [200, 300, 400], "log10_Boltzmann_factor": {"rev-vdW-DF2": [-1.8, -1.4, -1.2], "r²SCAN+rVV10": [-1.5, -1.2, -1.0], "optB88-vdW": [-1.5, -1.2, -1.0], "RPBE": [-4.1, -3.4, -2.9], "range": [2.6, 2.2, 1.9], "range_without_RPBE": [0.3, 0.2, 0.2]}}, "in_rev-vdW-DF2": {"bonded": "H to 1 Ru (×2)", "bonded_on_the_clean_face": "H to 1 Ru (×2)", "bonds_to_the_slab_Å": {"H1–Ru(s)": [1.72], "H2–Ru(s)": [1.72]}, "own_bonds_Å": {"H1–H2": 0.93}, "bader_charge_e": -0.06, "bader_charges_e": {"H1": -0.03, "H2": -0.04}, "work_function_eV": {"the_layer_alone": 4.04, "with_it": 4.04}, "wavenumbers_cm-1": "211 435 484 860 1773 2283", "to_the_nearest_spectators_Å": ["H2–H(l) 2.07", "H1–H(l) 2.19", "H1–H(l) 3.01"], "structure_Å": "H1 0.00 0.00 1.58; H2 -0.51 -0.77 1.61; Ru(s) -0.45 -0.31 -0.05; H(l) -2.33 -0.71 2.60; H(l) 1.90 -0.20 2.65; H(l) 2.05 2.06 2.35"}, "doubts": ["Some of these results are doubtful; see the notes after them."], "notes_on_the_results": {"doubts": ["In rev-vdW-DF2 1 of 6 starts of H2* didn't stay as they were. The lowest of those became 2 H*, 0.48 eV below the given state, which may be short-lived.", "On PET-MAD 9 of 40 starts of H2* on the clean face broke up, so it may split as it lands. Its state is only the lowest that stayed whole."]}, "run_times": ["a search for a fragment's layers with the learned potential PET-MAD (124 atoms): 1,843 s on 16 vCPUs (AMD EPYC).", "anneals by molecular dynamics, and relaxations with a learned potential, and not DFT (94 atoms): 102 s on one shared H100.", "relaxations with a learned potential, and not DFT, 2 runs (94 to 96 atoms): 1 to 3 s each on one shared H100.", "rev-vdW-DF2 relaxation of a slab in our DFT code, 10 runs (94 to 96 atoms): 94 to 830 s each on 16 vCPUs (AMD EPYC, Intel Xeon).", "rev-vdW-DF2 single point on a slab in our DFT code, with a search for lower electronic states, 6 runs (94 to 96 atoms): 31 to 409 s each on 16 vCPUs (AMD EPYC, Intel Xeon).", "a search for a fragment's poses with the learned potential PET-MAD (66 atoms): 158 s on 16 vCPUs (AMD EPYC).", "a search for a fragment's poses among spectators with the learned potential PET-MAD (96 atoms): 441 s on 16 vCPUs (AMD EPYC).", "r²SCAN+rVV10 single point on a slab in our DFT code, with a search for lower electronic states, 4 runs (94 to 96 atoms): 135 to 462 s each on 16 vCPUs (AMD EPYC, Intel Xeon).", "optB88-vdW single point on a slab in our DFT code, with a search for lower electronic states, 4 runs (94 to 96 atoms): 66 to 146 s each on 16 vCPUs (AMD EPYC, Intel Xeon).", "RPBE single point on a slab in our DFT code, with a search for lower electronic states, 4 runs (94 to 96 atoms): 39 to 185 s each on 16 vCPUs (AMD EPYC, Intel Xeon).", "rev-vdW-DF2 force constants of an adsorbate by finite differences in our DFT code (96 atoms): 224 s on 16 vCPUs (AMD EPYC).", "rev-vdW-DF2 relaxation with a molecule's height held in our DFT code, with the learned potential PET-MAD choosing the steps, 2 runs (96 atoms): 144 to 233 s each on 16 vCPUs (Intel Xeon)."]}